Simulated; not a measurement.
{"formula": "LiTlPbF4", "space_group": "P2_1/m", "property": "band gap", "method": {"name": "HSE06, without phonons or spin–orbit coupling, but for the values that name the coupling", "program": "dft", "known_error": "In our tests on ten halides of Tl or Pb, HSE06 without spin–orbit coupling missed the measured gap by 0.3 eV on average, either way."}, "notes": ["HSE06's band edges were sought on its k-mesh, at points where the ground state's bands lie at or near their edges, and where its own levels pointed to a narrower gap. So a place that symmetry doesn't fix is usually taken from those bands, and is only rough.", "The change that spin–orbit coupling makes to the gap is from HSE06 made self-consistent with it.", "In our tests on five halides of Tl or Pb, HSE06's gap with the coupling was 0.4 to 1.0 eV narrower than the measured one.", "Coordinates of k are in the reciprocal axes of the conventional cell."], "structure": {"cell": {"a": 5.622, "b": 5.773, "c": 7.705, "beta": 106.64}, "sites": [["Li", "2e", 0.1438, 0.25, 0.271], ["Tl", "2e", 0.377, 0.25, 0.8809], ["Pb", "2e", 0.7051, 0.25, 0.466], ["F", "2e", 0.1718, 0.25, 0.5242], ["F", "2e", 0.8066, 0.25, 0.1848], ["F", "4f", 0.3695, 0.0108, 0.2791]], "relaxed_in": "r²SCAN", "starting_structure": "a calculated one from the Alexandria database"}, "values": {"band_gap_eV": 5.34, "gap_type": "indirect", "valence_top_at": "zone-boundary point k = (0.5, 0, 0)", "conduction_bottom_at": "near k = (0.44, 0.3, −0.53)", "least_direct_gap_eV": 5.47, "least_direct_gap_at": "near k = (0.44, 0.3, −0.53)", "band_gap_with_spin_orbit_eV": 5.08, "least_direct_gap_with_spin_orbit_eV": 5.22}, "ground_state": {"method": "r²SCAN", "program": "dft", "energy_above_hull_meV_per_atom": 63, "band_gap_eV": 4.65, "band_gap_with_spin_orbit_eV": 4.38, "magnetic_order": "none"}, "run_times": {"this_property": ["HSE06 single point with band energies, 2 runs (14 atoms): 11 s (18 k-points, bands at 4 k-points) and 16 s (24 k-points, bands at 9 k-points) on 16 vCPUs (Intel Xeon).", "HSE06+SOC single point with band energies (14 atoms, 18 k-points, bands at 4 k-points): 73 s on 16 vCPUs (Intel Xeon).", "Together these used 27 vCPU-minutes."]}}